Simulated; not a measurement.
{"film": "amorphous In–Ga oxide (In:Ga = 1:1)", "defect": "one H in an oxygen vacancy", "method": "Plane-wave PAW DFT in VASP 6.6.1, with the potentials In_d, Ga_d_GW, Zn, O and H, at 450 eV, in a periodic amorphous cell of about 72 metal atoms, made self-consistent at the one k-point (¼, ¼, ¼). Each run begins with a rough one in PBEsol, which in a charged cell gives a BRMIX warning, as it starts from neutral atoms. Every run is a single point at a structure that r²SCAN relaxed in our DFT code, in a cell that a learned potential had quenched. A defect's structure is a minimum from a search about one site. It needn't be the lowest there, nor its charge the stable one. The cell has one defect for about 100 O, and a uniform background cancels any charge. Its O are matched to the perfect film's by the least movement, which also names any vacant site, and a distance from the defect is from the nearest of that site and its H. r²SCAN and LAK are meta-GGAs, and HSE06 is a screened hybrid. A quadrupole coupling, as NMR sees it, is C_Q = eQV_zz/h, where V_zz is the largest principal value in size of the electric field gradient at the nucleus, with the atoms at rest and no spin. η is that tensor's asymmetry, from 0 to 1, and near 1 the sign of C_Q means little. Q is 2.85783 for ²H, −25.58 for ¹⁷O, 772 for ¹¹⁵In, 107 for ⁷¹Ga and 122 for ⁶⁷Zn, in mb (Pyykkö, Mol. Phys. 116, 1328, 2018), the last good to 8%. The cores are frozen, so their polarisation is left out. The atoms described are any H, any hydroxyl's O, the nearest metal to any H on metal and, where electrons are trapped, the nearby metal or pair of metals whose spheres gain most s electrons in r²SCAN. Beside an H, those must also match the metals that hold the electrons in our DFT code. If that leaves no O or no metal, the most changed one is added, which is that within 4 Å whose 1s level the defect moves most, up or down. In, Ga and Zn count as bonded to O within 2.65, 2.35 and 2.5 Å, and to H within 2.45, 2.2 and 2.25, and H to O within 1.3.", "film's_making": "The film is modelled by 8 cubic, periodic and stoichiometric cells of 180 atoms, with no surface and no hydrogen of their own. A learned potential cooled each from a melt, at 10 K/ps from 1,900 to 700 K, at no pressure. r²SCAN relaxed the cells to zero pressure, though a cube keeps a shear stress of about 1 GPa, and aged them: it put a vacancy (neutral, and +2) or a proton at each O, or a hydride beside each metal atom, relaxed, undid that and relaxed again, and kept any form that was over 0.04 eV lower with no O–O or metal–metal bond. A wider search can still find lower ones. A sputtered or ALD film isn't made so, and its structure may differ.", "known_errors": "Against PySCF's r²SCAN with all electrons in 11 small molecules, the gradients at In, Ga and Zn were on average 10 to 12% too small with the usual potentials, and 2 to 4% with semicore ones, which free the next s and p shells. With either they were about 4% too small at O, and 3% too large at H. In four cells of amorphous InGaZnO₄, semicore potentials raised In's by 10%, Ga's by 9% and Zn's by 4%. No value here is corrected for that. In five defects' cells with the usual potentials, a cutoff of 600 eV or four k-points moved an element's in r²SCAN by under 1% on average. No larger cell was tried, and no second code has repeated a film.", "lab_check": "Against seven measured couplings of Zn, Ga and O in crystalline oxides and hydroxides, r²SCAN's median miss was 20%, which misses our bar of 15%, LAK's 20% and HSE06's 18%. r²SCAN's were 20 to 26% too small at three Ga, 43% at the one Zn, and up to 17% too large at three O. With semicore potentials, which we tried afterwards, its median miss was 18%. We found none at In or H, or in a film.", "series": "Quadrupole couplings: single H atoms in oxygen vacancies in amorphous In–Ga oxide (In:Ga = 1:1)", "cell": {"name": "cell 8, site 73", "atoms_with_no_defect": "In36 Ga36 O108", "side_Å": 13.16, "film's_density_g/cm³": 6.02}, "charge": "+1", "hydrogen_is": "H on metal", "metals_about_the_vacant_site_in_the_perfect_film": "In2Ga", "atoms_within_4_Å_of_the_defect_or_described_below,_by_their_numbers_in_this_cell,_xyz_in_Å": "the vacant site: 0.12 -0.20 -0.20; H 179: 0.00 0.00 0.00; Ga 62: 0.55 -0.57 1.45; In 16: 1.32 -1.21 -1.74; In 12: -2.04 -0.57 -0.83; O 106: 1.28 -2.20 0.11; O 161: -0.79 -1.43 -2.36; O 170: -0.37 0.58 2.66; O 162: -2.57 0.32 0.94; O 166: 2.37 -0.43 1.95; O 176: -0.11 3.05 0.63; O 89: -1.74 -2.71 -0.04; O 96: -1.85 1.40 -2.10; O 121: 2.48 2.08 0.24; O 99: 0.16 -1.95 2.61; O 95: 3.04 -0.13 -1.70; In 2: -1.48 2.18 1.99; In 35: -1.22 3.18 -1.10; Ga 64: 2.77 1.35 1.94; In 5: -0.32 -3.50 1.33; Ga 46: 3.33 1.59 -1.31; In 8: 3.36 -2.13 0.79", "nuclei": [{"nucleus": "²H of atom 179", "is": "an H on metal", "neighbours_(and_how_many_O_each_metal_has)": "Ga at 1.66 Å (4 O), In at 2.28 Å (5 O); nearest O at 2.55 and 2.75 Å", "C_Q_MHz": {"r²SCAN": 0.053, "LAK": 0.056, "HSE06": 0.055}, "η": {"r²SCAN": 0.15, "LAK": 0.16, "HSE06": 0.16}}, {"nucleus": "¹⁷O of atom 161", "is": "the most changed O within 4 Å", "neighbours_(and_how_many_O_each_metal_has)": "Ga at 1.96 Å (5 O), In at 2.15 Å (5 O), In at 2.21 Å (4 O), In at 2.31 Å (6 O)", "from_the_defect_Å": 2.65, "in_the_perfect_film": "Ga at 1.89 Å (5 O), In at 2.16 Å (6 O), In at 2.20 Å (6 O), In at 2.37 Å (5 O)", "moved_from_there_Å": 0.16, "in_the_perfect_film_in_r²SCAN": {"C_Q_MHz": -2.3, "η": 0.38}, "C_Q_MHz": {"r²SCAN": -2.63, "LAK": -2.57, "HSE06": -2.68}, "η": {"r²SCAN": 0.8, "LAK": 0.74, "HSE06": 0.83}}, {"nucleus": "⁷¹Ga of atom 62", "is": "the nearest metal to an H on metal", "neighbours": "O at 1.84, 1.89, 1.91 and 2.24 Å; H at 1.66 Å; nearest metal Ga at 2.98 Å", "from_the_defect_Å": 1.66, "in_the_perfect_film": "O at 1.83, 1.83, 1.84 and 1.89 Å; nearest metal Ga at 2.93 Å", "moved_from_there_Å": 0.19, "in_the_perfect_film_in_r²SCAN": {"C_Q_MHz": -16.0, "η": 0.91}, "C_Q_MHz": {"r²SCAN": -16.4, "LAK": -16.6, "HSE06": -16.6}, "η": {"r²SCAN": 0.76, "LAK": 0.74, "HSE06": 0.76}}], "other_atoms_within_4_Å": {"columns": "the atom (and its neighbours), its distance from the defect in Å, C_Q in MHz in the perfect film in r²SCAN, the same here in r²SCAN, LAK and HSE06, and η here in r²SCAN", "rows": ["In 16 (4 O, was 5 O) 2.20 -260 271 264 284 0.17", "In 12 (5 O and 1 H, was 6 O) 2.28 283 -276 -274 -292 0.72", "O 106 (In3Ga, was In3) 2.34 3.56 2.64 2.38 2.89 0.58", "O 170 (InGa2) 2.75 6.01 6.01 5.60 6.21 0.15", "O 162 (In2Ga) 2.75 5.55 5.95 5.53 6.20 0.42", "O 166 (InGa2) 3.10 4.05 3.78 3.55 3.93 0.31", "O 176 (In3) 3.12 6.02 5.83 5.39 6.09 0.37", "O 89 (In4) 3.12 -1.62 -1.82 -1.72 -1.93 0.26", "O 96 (In3Ga) 3.13 1.46 1.34 1.20 1.46 0.73", "O 121 (InGa2) 3.25 5.22 5.03 4.75 5.17 0.46", "O 99 (In2Ga) 3.26 4.15 3.70 3.49 3.84 0.61", "O 95 (InGa, was InGa2) 3.29 5.82 5.94 5.52 6.15 0.69", "In 2 (6 O) 3.31 179 201 200 211 0.51", "In 35 (5 O) 3.58 -151 144 142 153 0.85", "Ga 64 (4 O) 3.64 17.4 -19.0 -19.0 -20.0 0.95", "In 5 (5 O) 3.67 -159 -187 -186 -196 0.81", "Ga 46 (4 O) 3.84 -18.9 -17.2 -17.2 -17.9 0.96", "In 8 (6 O) 3.90 -205 -199 -197 -210 0.53"]}, "run_times": ["r²SCAN ground state, with core levels and field gradients, in VASP, 2 runs (180 atoms): 702 to 722 s each on 16 vCPUs (AMD EPYC).", "LAK ground state, with core levels and field gradients, in VASP (180 atoms): 909 s on 16 vCPUs (AMD EPYC).", "HSE06 ground state, with core levels and field gradients, in VASP (180 atoms): 2,808 s on 16 vCPUs (Intel Xeon)."]}